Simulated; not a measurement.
{"formula": "NdMgSi2", "space_group": "I4_1/amd", "property": "orbital make-up of the electronic states", "method": {"name": "r²SCAN, with Löwdin's projections of the states", "program": "our DFT code", "known_error": "In our tests on 61 crystals, our DFT code and VASP agreed within 0.05 eV on a centre and 1 point on a share nine times in ten, but another choice of orbitals often changes a share by 10 to 60% of itself, and typically moves a centre by 0.1 eV, or by 0.3 for an early metal's d and 0.7 for a metal's p."}, "notes": ["Our DFT code projects the states on free atoms' orbitals, made orthogonal by Löwdin's method, and our own script averages over energy, so counts and shares are approximate.", "A shell's centre is the mean energy of the middle 80% of its filled states, over all its element's atoms, and its marks are the means around their 10% and 90% points. Its count includes its share of the bonds, so a formally empty shell has one too.", "Energies are from the Fermi level, and states are counted down to −17 eV. A shell may have gaps between its marks, so its centre is a mean and needn't be a level. Weight in a distant band can pull a mark far out, and the centre too.", "Densities of states are of both spins, and are converged to about 5%, except beside narrow peaks and in dips. Those at the Fermi level are averaged over about 0.1 eV, so beside a steep edge they take in its tail.", "The rest of the states lies in shells that aren't named, such as most elements' outer s, or in no orbital, as between the atoms. Most metals' empty p shells aren't projected on, so their neighbours' counts and shares take in part of that weight.", "The d shell of Nd is wide enough to take in part of the neighbours' states, so its weight in the filled states and at the Fermi level can be too high.", "The remaining notes are on the crystal's structure and ground state.", "Nd is calculated as trivalent, with its 4f electrons held in the core, so their moment and levels are left out. Its PAW file is pslibrary's, regenerated with an added f projector that was set by agreement with VASP."], "structure": {"origin_choice": 2, "cell": {"a": 4.262, "c": 36.658}, "sites": [["Nd", "8e", 0, 0.25, 0.2975], ["Mg", "8e", 0, 0.25, 0.1249], ["Si", "8e", 0, 0.25, 0.7641], ["Si", "8e", 0, 0.25, 0.8271]], "relaxed_in": "r²SCAN", "starting_structure": "a calculated one from the Materials Project"}, "values": {"filled_shells": {"Nd 5d": {"electrons_per_atom": 2.4, "centre_eV": -2.56, "lower_mark_eV": -7.5, "upper_mark_eV": -0.7}, "Si 3p": {"electrons_per_atom": 3.2, "centre_eV": -3.52, "lower_mark_eV": -7.4, "upper_mark_eV": -1.3}}, "states_at_the_fermi_level_per_eV_per_atom": 0.24, "mean_states_per_eV_per_atom_in_ranges_from_the_fermi_level": {"−1.5 to 0 eV": 0.33, "−0.3 to 0 eV": 0.2, "0 to 0.3 eV": 0.23, "0 to 1.5 eV": 0.4}, "shares_at_the_fermi_level_percent": {"Nd 5d": 41, "Si 3p": 37, "the rest": 22}, "states_at_the_fermi_level_per_eV_per_atom_of_its_element": {"Nd 5d": 0.39, "Si 3p": 0.18}}, "ground_state": {"method": "r²SCAN", "program": "our DFT code", "energy_above_hull_meV_per_atom": 0, "magnetic_order_without_4f_moments": "none"}, "notes_on_the_results": {"notes": ["Within 1.5 eV of the Fermi level the density of states, per eV and atom and averaged over about 0.1 eV, is highest (0.64) at +1.35 eV. Within 1.5 eV of the Fermi level it is lowest (0.19) at −0.15 eV."]}, "run_times": {"this_property": ["Our DFT code, r²SCAN single point with density of states (16 atoms, 9×9×9 k-mesh, 16×16×16 k-mesh for the density of states): 59 s on 16 vCPUs (AMD EPYC)."]}}